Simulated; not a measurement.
{"formula": "GaPBr", "space_group": "R-3m", "property": "electric field gradients and quadrupole couplings", "method": {"name": "r²SCAN+rVV10", "program": "dft", "known_error": "In our tests on 74 crystals, 83 quadrupole couplings of various elements lay typically 10% from the measured ones, and within 25% four times in five, though small ones can be far off."}, "notes": ["The gradients are for atoms at rest. Vzz is the tensor's principal value of largest size. A coupling is the size of eQVzz/h, for the isotope's tabulated quadrupole moment Q (Stone, IAEA, INDC(NDS)-0833, 2021)."], "caution": "The crystal's structure or ground state is in some doubt; see the notes after the results.", "structure": {"cell": {"a": 3.898, "c": 33.94}, "sites": [["Ga", "6c", 0, 0, 0.2225], ["P", "6c", 0, 0, 0.4676], ["Br", "6c", 0, 0, 0.2894]], "relaxed_in": "r²SCAN+rVV10", "starting_structure": "a calculated one from the Alexandria database"}, "values": {"sites": {"Ga": {"Vzz_1e21_V_per_m2": -2.35, "asymmetry": 0.0, "isotope": "69Ga", "quadrupole_coupling_size_MHz": 9.72, "highest_NQR_line_MHz": 4.86}, "P": {"Vzz_1e21_V_per_m2": 6.98, "asymmetry": 0.0}, "Br": {"Vzz_1e21_V_per_m2": 47.7, "asymmetry": 0.0, "Vzz_axis": "along c (towards a neighbouring Ga)", "isotope": "79Br", "quadrupole_coupling_size_MHz": 356, "highest_NQR_line_MHz": 178}}}, "ground_state": {"method": "r²SCAN+rVV10", "program": "dft", "energy_above_hull_meV_per_atom": 27, "magnetic_order": "none"}, "notes_on_the_results": {"notes": ["By Löwdin's projections, Br's p orbital along the axis of Vzz holds 1.48 electrons, and the two across it 1.89 each on average. These counts move charge from anions to cations, so they compare only between sites with like neighbours, and to about 0.03 electron. In our tests such counts followed large changes of a gradient, but not always those of about 10%.", "The remaining notes are on the crystal's structure and ground state.", "The crystal's relaxation began in space group C2/m with 6 atoms in the primitive cell, and ended within 0.03 Å of the higher symmetry of space group R-3m.", "At its size, the gap in r²SCAN+rVV10 is typically 20 to 40% too narrow, by our tests, and can be under half the real one."]}, "run_times": {"this_property": ["r²SCAN+rVV10 single point with electric field gradients (6 atoms, 300 k-points): 25 s on 4 vCPUs (Intel Xeon).", "r²SCAN+rVV10 single point (6 atoms, 300 k-points): 29 s on 4 vCPUs (Intel Xeon).", "Together these used 3.6 vCPU-minutes."]}}